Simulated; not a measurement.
{"formula": "MgPt15Zn4", "space_group": "P4/mmm", "property": "orbital make-up of the electronic states", "method": {"name": "r²SCAN, with Löwdin's projections of the states", "program": "our DFT code", "known_error": "In our tests on 61 crystals, our DFT code and VASP agreed within 0.05 eV on a centre and 1 point on a share nine times in ten, but another choice of orbitals often changes a share by 10 to 60% of itself, and typically moves a centre by 0.1 eV, or by 0.3 for an early metal's d and 0.7 for a metal's p."}, "notes": ["Our DFT code projects the states on free atoms' orbitals, made orthogonal by Löwdin's method, and our own script averages over energy, so counts and shares are approximate.", "A shell's centre is the mean energy of the middle 80% of its filled states, over all its element's atoms, and its marks are the means around their 10% and 90% points. Its count includes its share of the bonds, so a formally empty shell has one too.", "In our tests against measurement (in arXiv:1505.05245 and arXiv:2007.11150), r²SCAN put the d states of Zn and Cd 1.6 to 3.2 eV too high.", "Energies are from the Fermi level, and states are counted down to −12 eV, or −17 for Zn 3d. A shell may have gaps between its marks, so its centre is a mean and needn't be a level. Weight in a distant band can pull a mark far out, and the centre too.", "Densities of states are of both spins, and are converged to about 5%, except beside narrow peaks and in dips. Those at the Fermi level are averaged over about 0.1 eV, so beside a steep edge they take in its tail.", "The rest of the states lies in shells that aren't named, such as most elements' outer s, or in no orbital, as between the atoms. Most metals' empty p shells aren't projected on, so their neighbours' counts and shares take in part of that weight.", "These states are calculated without spin–orbit coupling, which would split Pt 5d."], "values": {"filled_shells": {"Pt 5d": {"electrons_per_atom": 9.0, "centre_eV": -3.35, "lower_mark_eV": -6.0, "upper_mark_eV": -1.1}, "Zn 3d": {"electrons_per_atom": 10.0, "centre_eV": -7.14, "lower_mark_eV": -7.5, "upper_mark_eV": -5.8}}, "states_at_the_fermi_level_per_eV_per_atom": 0.91, "mean_states_per_eV_per_atom_in_ranges_from_the_fermi_level": {"−1.5 to 0 eV": 0.92, "−0.3 to 0 eV": 0.79, "0 to 0.3 eV": 0.83, "0 to 1.5 eV": 0.35}, "shares_at_the_fermi_level_percent": {"Pt 5d": 75, "Zn 3d": 1, "the rest": 24}, "states_at_the_fermi_level_per_eV_per_atom_of_its_element": {"Pt 5d": 0.91, "Zn 3d": 0.023}}, "structure": {"cell": {"a": 3.903, "c": 19.496}, "sites": [["Mg", "1a", 0, 0, 0], ["Pt", "1c", 0.5, 0.5, 0], ["Pt", "2e", 0, 0.5, 0.5], ["Pt", "2h", 0.5, 0.5, 0.2009], ["Pt", "2h", 0.5, 0.5, 0.4004], ["Pt", "4i", 0, 0.5, 0.1018], ["Pt", "4i", 0, 0.5, 0.3007], ["Zn", "2g", 0, 0, 0.2019], ["Zn", "2g", 0, 0, 0.4004]], "relaxed_in": "r²SCAN", "starting_structure": "a calculated one from the Alexandria database"}, "ground_state": {"method": "r²SCAN", "program": "our DFT code", "energy_above_hull_meV_per_atom": 0, "magnetic_order": "none"}, "notes_on_the_results": {"notes": ["Within 1.5 eV of the Fermi level the density of states, per eV and atom and averaged over about 0.1 eV, is highest (1.70) at the lower end of that range. Within 1.5 eV of the Fermi level it is lowest (0.073) at the upper end of that range."]}, "run_times": {"this_property": ["Our DFT code, r²SCAN single point with density of states (20 atoms, 243 k-points, 1,156-point k-mesh for the density of states): 51 s on 16 vCPUs (Intel Xeon)."]}}